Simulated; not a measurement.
{"formula": "Gd5Ir2", "space_group": "C2/c", "property": "surface energy and work function", "of": {"face": "(1 0 0)", "termination": "Gd, with Ir at 1.67 Å beneath it as cut"}, "method": {"name": "r²SCAN on a slab", "program": "dft", "known_error": "In our r²SCAN tests on four faces of Fe and Ni, work functions were 0.25 to 1.0 eV too low, and Fe's mean surface energy matched measurement; other magnets' are untested."}, "notes": ["The slab was started in the crystal's magnetic order, and no other was tried at the face.", "The surface stress is rough: in our test on one face of a metal, it went from 0.8 to 1.9 N/m with the mesh and the thickness.", "The moments are sizes, for each element's outermost atoms, however deep those lie. Each is within a sphere whose radius is about 0.4 of its atom's shortest bond, so a change in that bond at the face changes the value by that alone.", "The cut breaks 29.8 Gd–Gd (3.61 to 3.71 Å) and 8.5 Gd–Ir (3.12 Å) bonds per nm², for the two new faces together.", "The slab is bare and stoichiometric. A learned potential (PET-OMat, with Tb for Gd) chose its cut and starting positions, from which r²SCAN relaxed it. A reconstruction may have been missed, and no other thickness was tried.", "The values leave out spin–orbit coupling.", "The remaining notes are on the crystal's structure and ground state.", "r²SCAN can choose the wrong magnetic order in a metal."], "caution": "The crystal's structure or ground state is in some doubt; see the notes after the results.", "values": {"surface_energy_J_per_m2": 0.93, "work_function_eV": 2.71, "tensile_surface_stress_averaged_over_directions_N_per_m": 0.9, "outer_atoms_move_out_from_slab_middle_A": {"Gd": -0.14}, "moment_within_spheres_of_topmost_atoms_μB": {"Gd": 7.29}, "their_moment_within_spheres_in_the_crystal_μB": {"Gd": 7.15}}, "structure": {"cell": {"a": 16.251, "b": 6.543, "c": 7.175, "beta": 97.27}, "sites": [["Gd", "4e", 0, 0.0699, 0.25], ["Gd", "8f", 0.0931, 0.3896, 0.9184], ["Gd", "8f", 0.2167, 0.0703, 0.315], ["Ir", "8f", 0.1129, 0.2119, 0.575]], "relaxed_in": "r²SCAN", "starting_structure": "a calculated one from the Open Quantum Materials Database", "slab": {"atoms": 28, "thickness_A": 16.1, "surface_cell": {"a": 6.54, "b": 7.18, "gamma": 90.0}}}, "ground_state": {"method": "r²SCAN", "program": "dft", "energy_above_hull_meV_per_atom": 0, "magnetic_order": "antiferromagnetic", "kind_of_order_is_decided_in_this_method": false}, "notes_on_the_results": {"notes": ["The remaining notes are on the crystal's structure and ground state.", "The magnetic order is undecided, since the lowest states are too close to rank with confidence."]}, "run_times": {"this_property": ["The learned potential PET-OMat, first guess at the structure, which DFT may not use (28 atoms): 9 s on 4 vCPUs (AMD EPYC).", "The learned potential PET-OMat, screening and relaxations of candidate slabs, 3 runs (at most 96 atoms): from 44 s (1 face) to 2.8 min (12 faces) on 16 vCPUs (Intel Xeon), summing to 4.5 min.", "r²SCAN relaxation in a fixed cell, 3 runs (spin-polarised, cell with vacuum): from 3.1 min (56 atoms, 18 k-points, 5 steps) to 8.3 min (28 atoms, 36 k-points, 5 steps) on 16 vCPUs, summing to 16 min.", "r²SCAN relaxation in a fixed cell (56 atoms, 18 k-points, spin-polarised, cell with vacuum, 16 steps): 44 min on 32 vCPUs (Intel Xeon).", "r²SCAN single point, 6 runs (spin-polarised): from 2.0 min (28 atoms, 360 k-points) to 11 min (56 atoms, 36 k-points, cell with vacuum) on 16 vCPUs, summing to 49 min.", "r²SCAN single point (56 atoms, 36 k-points, spin-polarised, cell with vacuum): 15 min on 32 vCPUs (Intel Xeon).", "Together these used 50 vCPU-hours.", "These runs were for 4 cuts of its faces together."]}}